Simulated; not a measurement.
{"reaction": "AuCl(CO) → AuCl + CO", "what": "Loss of CO from carbonylchlorogold as a neutral molecule, in the gas", "ligands": {"CO": "carbonyl"}, "about": "Each species is calculated as one uncharged molecule in vacuum, in its lowest form found, whatever its form in a real solid, liquid or vapour. Molecules are chosen to fill series, and some have never been made.", "series": ["Loss of CO from MCl(CO) as a neutral molecule, in the gas", "Loss of L from AuClL as a neutral molecule, in the gas"], "method": {"program": "The DFT code, in Gaussian basis sets, with all electrons and scalar relativity (X2C).", "structures": "Shapes, conformers and spins were searched with the learned potential OrbMol-v2. The lowest few of each spin were then relaxed in PBE0-D3(BJ), which also gave the harmonic vibrations. That used x2c-TZVPPall on C and H, and the energies' basis on other atoms.", "energies": "Single points on those structures, each with a search for lower electronic states, in x2c-TZVPPall (quadruple zeta from K on) with added diffuse functions, and with no counterpoise correction. Open shells are unrestricted, and so is a singlet where that lowers it. Each species has the spin that is lowest in ωB97M-V, which is the main method. ωB97M(2) is a double hybrid. Its second-order term can fail badly for a partly filled d shell, above all in the first row.", "CCSD(T)": "On restricted Hartree–Fock orbitals, in x2c-TZVPPall, plus MP2's change on going to x2c-QZVPPall with added diffuse functions. Hf to Hg instead have cc-pwCVTZ-PP and cc-pwCVQZ-PP, with core potentials. The valence is correlated, with any shells just under it, and the rest is frozen. It isn't extrapolated to a complete basis.", "thermal_terms": "An ideal gas at 1 bar, of rigid rotors with PBE0-D3(BJ)'s unscaled harmonic vibrations. The entropy of modes under about 100 cm⁻¹ is damped by Grimme's formula. Only one conformer counts, so entropies and free energies of floppy molecules are rough. All the methods share these terms, and the spin–orbit shift.", "charges_and_bond_orders": "Intrinsic charges and spin populations come from the DFT code's own form of intrinsic atomic orbitals, and bond orders are Wiberg–Mayer indices in similar orbitals.", "spin_orbit_coupling": "Its shift is that of self-consistent two-component PBE0, in a triple-zeta basis with spin–orbit core potentials on heavy atoms. A light degenerate radical has its first-order lowering instead, and a free F, Cl or Br atom has its hydride's shift plus that lowering (an atom's from the DFT code's built-in PBE atom)."}, "check_against_measurements": "On 25 measured binding enthalpies of neutral ligands (mostly CO on transition metals, and amines and ethers on group 13), ωB97M-V is off by a mean of 13 kJ/mol (12%), and misses the marks that were set beforehand. Its changes between like molecules are 52% off, and 23 of the 27 clear ones have the right sign. The other methods' mean errors are PBE0-D3(BJ) 14% (a miss), r²SCAN-D4 17% (a miss), ωB97M(2) 27% (a miss), CCSD(T) 9.9% on 18. CCSD(T)'s leaves out 2 cases with a free Cu atom or opposed spins, withheld by a rule made after this check showed that such values can be far off.", "check_of_the_search": "Of 139 random reactions that were searched again, with 2.5 times the effort and other random starts, 0 of 263 species and 2 of 32 saddles came out over 4 kJ/mol lower. The largest fall in a barrier was 41 kJ/mol (13%). The reaction enthalpies moved by a mean of 0.1 kJ/mol (0.04%). That leaves out 1 whose repeat hadn't ended.", "products_less_reactants": {"enthalpy_at_298_K_kJ_per_mol": {"ωB97M-V": 200.0, "PBE0-D3(BJ)": 231.6, "r²SCAN-D4": 257.6, "ωB97M(2)": 217.9, "CCSD(T)": 212.6}, "agreement": "The 5 values agree on its sign. They span 58 kJ/mol, or 29% of ωB97M-V's.", "its_parts_kJ_per_mol": {"ωB97M-V electronic energy": 201.8, "spin–orbit shift": 4.9, "PBE0-D3(BJ) zero-point energy": -9.4, "heating to 298 K": 2.7}, "PBE0-D3(BJ)_entropy_at_298_K_J_per_mol_K": 152, "ωB97M-V_Gibbs_energy_at_1_bar_kJ_per_mol": {"298 K": 155, "500 K": 123, "700 K": 92}, "D3(BJ)_dispersion's_part_of_PBE0's_value_kJ_per_mol": 4.2}, "the_broken_bond_in_PBE0-D3(BJ)": {"ligand": "CO", "distances_Å": {"Au–C": 1.876}, "bond_order": 0.82, "relaxed_force_constant_N_per_m": 342, "ligand's_intrinsic_charge_e": 0.01, "ligand's_Bader_charge_e": 0.05, "electronic_energy_to_part_the_unrelaxed_fragments_kJ_per_mol": 234, "their_relaxation_afterwards_kJ_per_mol": {"the rest": 0, "the ligand": 0}}, "ceilings_on_the_rate": {"method": "A rough ceiling, as no path was searched: the equilibrium constant, times the rate at which the two products would rejoin if every collision of hard spheres 5 Å across did so, and at most kT/h. A barrier to rejoining, a change of spin or the need to line up makes the real rate lower, perhaps by powers of ten. It's the forward rate alone, in the high-pressure limit, so a small molecule at a reactor's pressure can be far slower, and a surface far faster. The rates aren't checked against measurements, and an error of 10 kJ/mol changes one 8-fold at 300 °C. The methods share their entropies, whose error can be tenfold too, and isn't in the spread.", "200 °C": {"log10_of_the_rate_per_s": {"ωB97M-V": -4.2, "PBE0-D3(BJ)": -7.6, "r²SCAN-D4": -10.5, "ωB97M(2)": -6.1, "CCSD(T)": -5.5}, "spread_across_methods_in_powers_of_ten": 6.4, "in_ωB97M-V": {"set_by": "the products' parting", "ΔH_kJ_per_mol": 199, "log10_of_the_prefactor_of_exp(−ΔH/RT)_per_s": 17.8}}, "300 °C": {"log10_of_the_rate_per_s": {"ωB97M-V": -0.3, "PBE0-D3(BJ)": -3.2, "r²SCAN-D4": -5.6, "ωB97M(2)": -2.0, "CCSD(T)": -1.5}, "spread_across_methods_in_powers_of_ten": 5.2, "in_ωB97M-V": {"set_by": "the products' parting", "ΔH_kJ_per_mol": 198, "log10_of_the_prefactor_of_exp(−ΔH/RT)_per_s": 17.7}}, "400 °C": {"log10_of_the_rate_per_s": {"ωB97M-V": 2.4, "PBE0-D3(BJ)": -0.1, "r²SCAN-D4": -2.1, "ωB97M(2)": 1.0, "CCSD(T)": 1.4}, "spread_across_methods_in_powers_of_ten": 4.5, "in_ωB97M-V": {"set_by": "the products' parting", "ΔH_kJ_per_mol": 197, "log10_of_the_prefactor_of_exp(−ΔH/RT)_per_s": 17.6}}}, "species": [{"species": "AuCl(CO)", "name": "carbonylchlorogold", "formula": "CAuClO", "spin": "singlet", "starts_relaxed": {"by the learned potential": 32, "by DFT, until clearly higher": 3}, "in_PBE0-D3(BJ)": {"bonds_to_the_centre": [{"ligand": "Cl", "count": 1, "distances_Å": {"Au–Cl": 2.218}, "bond_order": 0.54, "relaxed_force_constant_N_per_m": 275, "ligand's_intrinsic_charge_e": -0.56}, {"ligand": "CO", "count": 1, "distances_Å": {"Au–C": 1.876}, "bond_order": 0.82, "relaxed_force_constant_N_per_m": 342, "ligand's_intrinsic_charge_e": 0.01}], "angles_degrees": {"C–Au–Cl": [180]}, "centre's_charge_e": {"intrinsic": 0.56, "Bader": 0.42}, "dipole_moment_D": 3.67, "highest_filled_level_eV": -8.31, "orbital_gap_eV": 5.98, "zero_point_energy_kJ_per_mol": 25.0, "entropy_at_298_K_J_per_mol_K": 297, "strongest_harmonic_infrared_bands_[cm⁻¹,km/mol]": [[390, 37], [451, 11], [483, 9], [2229, 737]], "atoms_Å": "Au 0.000 0.000 0.000; Cl 1.375 -1.594 0.701; C -1.162 1.349 -0.592; O -1.860 2.160 -0.948"}}, {"species": "AuCl", "name": "gold monochloride", "formula": "AuCl", "spin": "singlet", "spins_tried": ["singlet", "triplet"], "starts_relaxed": {"by the learned potential": 14, "by DFT, until clearly higher": 2}, "in_PBE0-D3(BJ)": {"bonds_to_the_centre": [{"ligand": "Cl", "count": 1, "distances_Å": {"Au–Cl": 2.212}, "bond_order": 0.87, "relaxed_force_constant_N_per_m": 243, "ligand's_intrinsic_charge_e": -0.42}], "centre's_charge_e": {"intrinsic": 0.42, "Bader": 0.36}, "dipole_moment_D": 3.75, "highest_filled_level_eV": -8.01, "orbital_gap_eV": 4.24, "zero_point_energy_kJ_per_mol": 2.2, "entropy_at_298_K_J_per_mol_K": 252, "strongest_harmonic_infrared_bands_[cm⁻¹,km/mol]": [[371, 10]], "atoms_Å": "Au 0.000 0.000 0.000; Cl 0.393 0.899 1.983"}}, {"species": "CO", "name": "carbon monoxide", "formula": "CO", "smiles": "[C-]#[O+]", "spin": "singlet"}], "run_times": ["search over shapes, conformers and spins, with the learned potential OrbMol-v2, 3 runs (2 to 4 atoms): 10 to 29 s each on 4 vCPUs (AMD EPYC, Intel Xeon).", "PBE0-D3(BJ) relaxations and vibrations, in the DFT code, 3 runs (2 to 4 atoms): 6 to 294 s each on 4 vCPUs (AMD EPYC).", "single points in four functionals, with PBE0's charges and bond orders, in the DFT code, 3 runs (2 to 4 atoms): 9 to 58 s each on 4 vCPUs (AMD EPYC).", "PBE0 single points without and with spin–orbit coupling, in the DFT code, 3 runs (2 to 4 atoms): 3 to 6 s each on 4 vCPUs (AMD EPYC).", "CCSD(T) in a triple-zeta basis, and MP2 in a quadruple-zeta one, in the DFT code, 2 runs (2 to 4 atoms): 7 to 27 s each on 8 vCPUs (AMD EPYC).", "CCSD(T) in a triple-zeta basis, and MP2 in a quadruple-zeta one, in the DFT code (2 atoms): 3 s on 4 vCPUs (AMD EPYC).", "PBE0-D3(BJ) single points of the two unrelaxed fragments, in the DFT code (2 atoms): 11 s on 4 vCPUs (AMD EPYC)."]}